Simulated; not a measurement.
{"formula": "Rb2K5O2Br3", "space_group": "I4/mmm", "property": "Bader charges", "method": {"name": "r²SCAN+rVV10, with Bader's analysis of the density", "program": "our DFT code", "known_error": "In our tests on over 100 crystals, our DFT code's and VASP's mean charges of an element differed by 0.01 e in the median, and by about 0.3 e at most, in perchlorates, where our DFT code's match a calculation with all the electrons."}, "notes": ["A Bader charge is not an oxidation state: in a salt it's usually smaller, and in an alloy it also counts how the atoms share the space.", "Our own script averages the atoms' charges, and gives any maximum of the density on a bond between two like atoms of a non-metal or metalloid to those atoms.", "The remaining notes are on the crystal's structure and ground state.", "The gap in r²SCAN+rVV10 is typically 20 to 30% too narrow, by our tests."], "values": {"mean_charges_e": {"Rb": 0.81, "K": 0.79, "O": -1.52, "Br": -0.85}, "mean_basin_volumes_Å3": {"Rb": 30.5, "K": 21.6, "O": 20.2, "Br": 48.2}}, "structure": {"cell": {"a": 5.143, "c": 27.315}, "sites": [["Rb", "4e", 0, 0, 0.1919], ["K", "2a", 0, 0, 0], ["K", "8g", 0, 0.5, 0.0932], ["O", "4e", 0, 0, 0.095], ["Br", "2b", 0, 0, 0.5], ["Br", "4e", 0, 0, 0.3205]], "relaxed_in": "r²SCAN+rVV10", "starting_structure": "a calculated one from the Alexandria database"}, "ground_state": {"method": "r²SCAN+rVV10", "program": "our DFT code", "energy_above_hull_meV_per_atom": 0, "magnetic_order": "none"}, "notes_on_the_results": {"notes": ["The basins leave out 2% of the cell, where the density is under 0.001 electrons per bohr³."]}, "run_times": {"this_property": ["Our DFT code, r²SCAN+rVV10 single point with Bader charges (12 atoms, 100 k-points): 38 s on 4 vCPUs (Intel Xeon)."]}}